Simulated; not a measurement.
{"formula": "TeSe5", "space_group": "C2", "property": "Seebeck coefficient against doping and temperature", "of": {"carriers": "holes"}, "method": {"name": "Boltzmann equation at a constant relaxation time, on r²SCAN's bands with spin–orbit coupling and without rVV10", "program": "The DFT code and BoltzTraP2 26.3.1", "known_error": "In our tests on 18 doped crystals with gaps under 1 eV in r²SCAN, it missed 76 measured coefficients by 24 μV/K in the median, and nine in ten by under 100. Our checks add no k-points between the lines that a note describes, so a value can occasionally be off by several times what they show, above all where many bands cross near an edge, as in a supercell."}, "notes": ["Each mass is that of one parabolic band with as many holes and the same conductivity or Seebeck coefficient. Those are of the holes alone, and count the undoped crystal's own among them.", "The values without an axis are for grains of all orientations side by side. In so low a symmetry the axes are the conductivity's principal ones, which are found anew at each doping and temperature.", "While one sign of carrier conducts, the coefficient depends on how the relaxation time changes with energy, and not on its length. The second set of values has scattering in proportion to the density of states, which in doped crystals missed measurements by more, nearly always falling short, and sometimes had the wrong sign.", "The highest power factor is sought among the dopings of 10¹⁷ to 10²¹ per cm³ that give the coefficient the carriers' own sign, and leave the Fermi level within 0.5 eV of the gap.", "Doping only moves the Fermi level in the static crystal's bands, which is crude at 10²¹ per cm³. Phonon drag and polarons are left out, and whether the crystal can be so doped or so heated isn't calculated.", "The remaining notes are on the crystal's structure and ground state.", "Without spin–orbit coupling, a narrow gap in r²SCAN+rVV10 of a compound of Sb, Te, Hg or Tl can be too wide as well as too narrow."], "caution": "Some of these results are doubtful; see the notes after them.", "values": {"net_doping_per_cm3": [1e+18, 1e+19, 1e+20, 1e+21], "seebeck_coefficient_microvolt_per_K": {"300 K": [598, 401, 216, 56], "600 K": [682, 484, 288, 100], "900 K": [451, 517, 324, 130]}, "seebeck_coefficient_with_scattering_by_density_of_states_microvolt_per_K": {"300 K": [519, 324, 156, 49], "600 K": [630, 439, 249, 84], "900 K": [-198, 448, 293, 108]}, "seebeck_coefficient_by_axis_microvolt_per_K": {"best conducting": {"300 K": [606, 409, 224, 57], "600 K": [687, 490, 292, 101], "900 K": [474, 520, 326, 130]}, "second": {"300 K": [590, 393, 207, 55], "600 K": [674, 476, 280, 99], "900 K": [415, 513, 321, 131]}, "third": {"300 K": [588, 392, 207, 54], "600 K": [675, 478, 282, 98], "900 K": [432, 512, 319, 129]}}, "conductivity_over_relaxation_time_1e18_per_ohm_m_s": {"300 K": [0.066, 0.66, 6.5, 63], "600 K": [0.064, 0.64, 6.3, 59], "900 K": [0.09, 0.6, 6.0, 55]}, "conductivity_over_relaxation_time_by_axis_1e18_per_ohm_m_s": {"best conducting": {"300 K": [0.1, 1.0, 10, 110], "600 K": [0.1, 1.0, 10, 100], "900 K": [0.15, 1.0, 10, 94]}, "second": {"300 K": [0.048, 0.48, 4.7, 41], "600 K": [0.044, 0.43, 4.3, 39], "900 K": [0.062, 0.4, 4.0, 36]}, "third": {"300 K": [0.048, 0.48, 4.6, 40], "600 K": [0.043, 0.43, 4.3, 38], "900 K": [0.06, 0.4, 3.9, 36]}}, "undoped_seebeck_coefficient_microvolt_per_K": {"600 K": -118, "900 K": 20}, "undoped_seebeck_coefficient_with_scattering_by_density_of_states_microvolt_per_K": {"600 K": -681, "900 K": -417}, "undoped_seebeck_coefficient_by_axis_microvolt_per_K": {"best conducting": {"600 K": -86, "900 K": 56}, "second": {"600 K": -174, "900 K": -32}, "third": {"600 K": -130, "900 K": -9}}, "undoped_conductivity_over_relaxation_time_1e18_per_ohm_m_s": {"600 K": 0.0023, "900 K": 0.069}, "undoped_conductivity_over_relaxation_time_by_axis_1e18_per_ohm_m_s": {"best conducting": {"600 K": 0.0036, "900 K": 0.11}, "second": {"600 K": 0.0017, "900 K": 0.05}, "third": {"600 K": 0.0016, "900 K": 0.047}}, "undoped_carriers_of_each_sign_per_cm3": {"600 K": 1.4e+16, "900 K": 5.3e+17}, "fermi_level_below_the_valence_band_top_eV": {"300 K": [-0.1, -0.04, 0.03, 0.16], "600 K": [-0.27, -0.15, -0.03, 0.15], "900 K": [-0.45, -0.28, -0.1, 0.14]}, "conductivity_mass_in_electron_masses": {"300 K": [0.43, 0.43, 0.43, 0.45], "600 K": [0.44, 0.44, 0.44, 0.47], "900 K": [0.47, 0.47, 0.47, 0.51]}, "seebeck_mass_in_electron_masses": {"300 K": [2.2, 2.3, 2.4, 1.9], "600 K": [2.2, 2.2, 2.1, 1.8], "900 K": [1.9, 1.9, 1.9, 1.7]}, "highest_power_factor_over_relaxation_time_1e10_W_per_m_K2_s": {"300 K": 37, "600 K": 74, "900 K": 100}, "doping_at_that_power_factor_per_cm3": {"300 K": 3e+20, "600 K": 4e+20, "900 K": 6e+20}, "seebeck_coefficient_at_that_power_factor_microvolt_per_K": {"300 K": 139, "600 K": 166, "900 K": 174}, "gap_of_these_bands_eV": 0.87}, "structure": {"cell": {"a": 7.542, "b": 4.278, "c": 10.382, "beta": 90.66}, "sites": [["Te", "2a", 0, 0, 0], ["Se", "2b", 0, 0.9516, 0.5], ["Se", "4c", 0.1146, 0.6126, 0.3391], ["Se", "4c", 0.1149, 0.6164, 0.824]], "relaxed_in": "r²SCAN+rVV10", "starting_structure": "a calculated one, made by putting other elements into a structure from the Materials Project or the Crystallography Open Database and relaxing it with the learned potential PET-OMat"}, "ground_state": {"method": "r²SCAN+rVV10", "program": "dft", "energy_above_hull_meV_per_atom": 1, "magnetic_order": "none"}, "notes_on_the_results": {"notes": ["The undoped crystal's own electrons and holes change the coefficient by 10 μV/K or more up to 10¹⁸ per cm³ at 900 K, and the second set's often at heavier doping and lower temperature too. Those values hang on the gap, and on giving electrons and holes the same relaxation time. r²SCAN usually makes a gap too narrow. HSE06 gives these bands a gap of 1.30 eV.", "The bands have a gap of 0.87 eV, against a gap of 0.93 eV without spin–orbit coupling.", "Within 0.3 eV of their top, the valence bands have maxima at a point near k = (0.99, 0.3, 0.14) (2 valleys, with one spin), at a point near k = (0.97, 0.32, −0.14) (2 valleys, with one spin), at a point near k = (0.81, 0.38, −0.03) (2 valleys, with one spin, 0.07 eV lower), at a point near k = (0.8, 0.39, −0.03) (2 valleys, with one spin, 0.07 eV lower) and further off at other points. Here k is in the reciprocal axes of the conventional cell. Valleys with a barrier of under 15 meV between them count as one. Where the coupling parts the spins, a valley that is named for a point may lie beside it. Where two bands cross, the interpolation can make the crossing look like a valley.", "The sums count the calculated bands' states within 1.2 eV of the band edges, with BoltzTraP2's limit on the Fermi function's argument (fd._FD_XMAX) set to 60. For the second set, our script finds the mean squared velocity at each energy in bins of 0.005 meV, on up to eight randomly shifted k-meshes.", "BoltzTraP2 interpolated the bands from 4,788 k-points that symmetry leaves distinct, and misses further points near the edges by about 3 meV. The crystal's lattice planes lie up to 10.4 Å apart, so each k-point near a band edge was put on a line of 16 across the zone, at right angles to those planes. As a check, the sums were repeated with lines of half as many, and with a Fourier series that is smoother from one line to the next, each time with other random shifts. That changes the given tables of Seebeck coefficients and conductivities by 3% or less, with a coefficient's size taken as at least 86 μV/K and at most 500.", "The undoped values hang on the gap, and the coefficient above all on the assumption that electrons and holes have the same relaxation time. At 900 K the two sets disagree even in its sign, so the bands alone don't settle it. At 600 K they hold only for a perfect crystal, since a real one's defects can outnumber so few carriers. At 300 K so few carriers cross the gap that they aren't given.", "The remaining notes are on the crystal's structure and ground state.", "The crystal's relaxation began in space group P1 with 6 atoms in the primitive cell, and ended within 0.03 Å of the higher symmetry of space group C2."]}, "run_times": {"this_property": ["r²SCAN single point, 2 runs (6 atoms): 14 s (60 k-points) and 28 s (252 k-points) on 4 vCPUs (Intel Xeon).", "r²SCAN single point with band energies, 4 runs (6 atoms, 60 k-points): from 8 s (bands at 15 k-points) to 53 s (bands at 166 k-points) on 4 vCPUs, summing to 93 s.", "r²SCAN+SOC single point with band energies, 3 runs (6 atoms, 60 k-points): from 41 s (bands at 127 k-points) to 58 s (bands at 308 k-points) on 16 vCPUs (AMD EPYC), summing to 2.5 min.", "r²SCAN+SOC single point with band energies, 17 runs (6 atoms, 60 k-points): from 2.5 min (bands at 243 k-points) to 5.4 min (bands at 242 k-points) on 4 vCPUs (Intel Xeon), summing to 55 min.", "BoltzTraP2, band interpolation and Boltzmann transport, 2 runs (6 atoms, 18 bands, 4,788 irreducible k-points): 5.0 to 5.9 min each on 16 vCPUs (AMD EPYC).", "BoltzTraP2, band interpolation and Boltzmann transport (6 atoms, 18 bands, 2,396 irreducible k-points): 67 s on 4 vCPUs (AMD EPYC).", "BoltzTraP2, band interpolation and search for valleys (6 atoms, 18 bands, 670 irreducible k-points): 7 s on 4 vCPUs (AMD EPYC).", "Together these used 7.5 vCPU-hours."]}}